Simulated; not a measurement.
{"formula": "TiRuO4", "space_group": "Cmmm", "property": "surface energy and work function", "of": {"face": "(1 1 0)", "terminations": ["O, with Ti at 0.88 Å beneath it as cut", "O, with Ru at 0.89 Å beneath it as cut"]}, "method": {"name": "r²SCAN on a slab", "program": "dft", "known_error": "In our r²SCAN tests on four faces of Fe and Ni, work functions were 0.25 to 1.0 eV too low, and Fe's mean surface energy matched measurement; other magnets' are untested."}, "notes": ["The slab was started in the crystal's magnetic order, and no other was tried at the face.", "The surface stress is rough: in our test on one face of a metal, it went from 0.8 to 1.9 N/m with the mesh and the thickness.", "The moments are sizes, for each element's outermost atoms, however deep those lie. Each is within a sphere whose radius is about 0.4 of its atom's shortest bond, so a change in that bond at the face changes the value by that alone.", "The cut breaks 7.2 Ru–O (1.97 Å) and 7.2 Ti–O (1.96 Å) bonds per nm², for the two new faces together.", "The slab's two sides differ, so its energy and stress are their means, and any pair of numbers is in the order of the terminations.", "The slab is bare and stoichiometric. A learned potential (PET-OMat) chose its cut and starting positions, from which r²SCAN relaxed it, with its middle held. A reconstruction may have been missed, and no other thickness was tried.", "The remaining notes are on the crystal's structure and ground state.", "Without a U, r²SCAN can turn an insulating oxide or halide with moments into a metal.", "r²SCAN can give a metal moments that are too large, or that the real one lacks, and can choose the wrong order."], "caution": "The crystal's structure or ground state is in some doubt; see the notes after the results.", "values": {"mean_surface_energy_J_per_m2": 1.28, "work_function_eV": [6.1, 5.59], "mean_tensile_surface_stress_averaged_over_directions_N_per_m": 1.0, "outer_atoms_move_out_from_slab_middle_A": [{"O": 0.04}, {"O": 0.07}], "moment_within_spheres_of_topmost_atoms_μB": [{"Ru": 1.02}, {"Ru": 0.93}], "their_moment_within_spheres_in_the_crystal_μB": [{"Ru": 1.05}, {"Ru": 1.05}]}, "structure": {"cell": {"a": 6.427, "b": 6.457, "c": 3.051}, "sites": [["Ti", "2a", 0, 0, 0], ["Ru", "2c", 0.5, 0, 0.5], ["O", "4h", 0.1941, 0, 0.5], ["O", "4i", 0, 0.3041, 0]], "relaxed_in": "r²SCAN", "starting_structure": "a calculated one from the Alexandria database", "slab": {"atoms": 36, "thickness_A": 13.7, "surface_cell": {"a": 4.56, "b": 6.1, "gamma": 90.0}}}, "ground_state": {"method": "r²SCAN", "program": "dft", "energy_above_hull_meV_per_atom": 62, "magnetic_order": "antiferromagnetic"}, "notes_on_the_results": {"notes": ["The slab has a gap of 0.15 eV, at whose middle the Fermi level is taken.", "The remaining notes are on the crystal's structure and ground state.", "Against the structure on which the magnetic orders were first compared, the lowest one's relaxation strains the crystal by up to 3.0%.", "The ground state leaves out spin–orbit coupling, which is strong on Ru, and can change or remove the moments, and with them the order and any gap."]}, "run_times": {"this_property": ["The learned potential PET-OMat, first guess at the structure, which DFT may not use (12 atoms): 12 s on 4 vCPUs (AMD EPYC).", "The learned potential PET-OMat, screening and relaxations of candidate slabs, 3 runs (at most 96 atoms): from 93 s (1 face) to 5.1 min (13 faces) on 16 vCPUs (AMD EPYC), summing to 9.1 min.", "r²SCAN relaxation in a fixed cell, 4 runs (spin-polarised, cell with vacuum): from 1.7 min to 3.9 min (both of those: 48 atoms, 36 k-points, 6 steps) on 16 vCPUs, summing to 9.8 min.", "r²SCAN single point, 6 runs (spin-polarised): from 32 s (12 atoms, 1,701 k-points) to 2.7 min (36 atoms, 108 k-points, cell with vacuum) on 16 vCPUs (AMD EPYC), summing to 7.7 min.", "r²SCAN single point with band energies, 2 runs (spin-polarised, cell with vacuum): 2.0 min (48 atoms, 81 k-points, bands at 16 k-points) and 3.8 min (36 atoms, 108 k-points, bands at 22 k-points) on 16 vCPUs (AMD EPYC).", "Together these used 8.6 vCPU-hours.", "These runs were for 3 cuts of its faces together."]}}